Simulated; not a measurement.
{"formula": "Ca2Pd3CuGe4", "space_group": "P-4m2", "property": "Bader charges", "method": {"name": "r²SCAN, with Bader's analysis of the density", "program": "our DFT code", "known_error": "In our tests on over 100 crystals, our DFT code's and VASP's mean charges of an element differed by 0.01 e in the median, and by about 0.3 e at most, in perchlorates, where our DFT code's match a calculation with all the electrons."}, "notes": ["Sites are numbered by element in the order of the structure's list, and are given only where an element's atoms differ by 0.05 e or more.", "A Bader charge is not an oxidation state: in a salt it's usually smaller, and in an alloy it also counts how the atoms share the space.", "Our own script averages the atoms' charges, and gives any maximum of the density on a bond between two like atoms of a non-metal or metalloid to those atoms.", "Electrons between the atoms, as in an electride, count as an atom's unless the density has a maximum there."], "values": {"mean_charges_e": {"Ca": 1.44, "Pd": -0.81, "Cu": -0.13, "Ge": -0.08}, "charges_of_unlike_sites_e": {"Pd1": -0.68, "Pd2": -0.87, "Ge1": 0.07, "Ge2": 0.06, "Ge3": -0.22}, "mean_basin_volumes_Å3": {"Ca": 13.9, "Pd": 21.7, "Cu": 15.6, "Ge": 19.1}}, "structure": {"cell": {"a": 4.25, "c": 10.242}, "sites": [["Ca", "2g", 0, 0.5, 0.2471], ["Pd", "1a", 0, 0, 0], ["Pd", "2g", 0, 0.5, 0.6329], ["Cu", "1b", 0.5, 0.5, 0], ["Ge", "1c", 0.5, 0.5, 0.5], ["Ge", "1d", 0, 0, 0.5], ["Ge", "2g", 0, 0.5, 0.8745]], "relaxed_in": "r²SCAN", "starting_structure": "a calculated one from the Alexandria database"}, "ground_state": {"method": "r²SCAN", "program": "our DFT code", "energy_above_hull_meV_per_atom": 49, "magnetic_order": "none"}, "run_times": {"this_property": ["Our DFT code, r²SCAN single point with Bader charges (10 atoms, 486 k-points): 47 s on 4 vCPUs (AMD EPYC)."]}}